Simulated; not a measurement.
{"material": "amorphous La oxynitride with 21% N", "nominal_atomic_percent": {"La": 42.42, "N": 12.09, "O": 45.49}, "how_its_cells_were_made": "The learned potential PET-MAD-S 1.6 cooled 6 melts of about 99 atoms (starting temperature 3800 to 4100 K) at 85 to 270 K/ps, with its pressure corrected to DFT's, to 45% of their starting temperature, and then to 300 K in a few ps. VASP, in r²SCAN+rVV10 without spin, then relaxed each glass's atoms and volume at 0 K. Springs kept the hot anions from pairing. So fast a quench leaves more disorder than a real glass has, and the composition may really crystallise or unmix.", "remarks": ["Some of these results are doubtful; see the notes after them."], "cell": "Number 5 of 5. One cell's values scatter about the glass's.", "atoms_in_the_cell": {"La": 42, "N": 12, "O": 45}, "structure": {"method": "A learned potential's quench, last relaxed in r²SCAN+rVV10 by our DFT code.", "cubic_cell_side_angstrom": 12.373, "positions_angstrom": {"La": [[1.26, 1.45, 10.64], [7.88, 2.79, 5.15], [4.33, 9.91, 0.52], [8.85, 1.32, 2.03], [8.38, 8.52, 5.6], [10.67, 8.21, 11.75], [3.1, 6.53, 0.7], [4.56, 12.15, 9.92], [2.5, 0.75, 4.04], [10.66, 5.45, 6.61], [2.5, 5.97, 4.24], [1.4, 7.66, 7.15], [0.87, 5.43, 10.22], [10.36, 0.0, 11.18], [11.55, 7.89, 3.9], [5.02, 0.95, 1.11], [1.78, 2.85, 1.28], [10.74, 9.91, 7.96], [8.17, 6.74, 9.09], [4.64, 7.46, 9.8], [2.62, 9.75, 3.67], [7.56, 10.15, 10.39], [4.2, 3.69, 10.63], [10.87, 11.9, 4.6], [7.68, 12.07, 7.29], [11.37, 3.3, 3.94], [10.42, 3.72, 11.99], [1.45, 9.66, 10.49], [8.96, 9.93, 1.95], [5.21, 5.76, 6.64], [9.15, 5.72, 2.5], [5.28, 4.11, 2.67], [5.03, 9.42, 6.86], [1.64, 11.53, 7.2], [6.81, 6.06, 12.17], [5.85, 7.55, 3.08], [5.98, 11.65, 3.98], [0.16, 11.09, 1.28], [1.48, 3.5, 7.17], [10.69, 1.6, 7.69], [4.65, 2.11, 6.91], [7.37, 3.27, 8.97]], "N": [[3.35, 1.74, 11.96], [0.68, 9.57, 8.16], [6.08, 10.84, 8.49], [9.4, 5.99, 12.23], [9.79, 1.51, 4.4], [5.34, 1.95, 9.08], [4.94, 5.91, 4.33], [6.98, 5.7, 2.14], [3.73, 7.6, 7.6], [6.21, 5.2, 9.82], [4.12, 11.54, 2.56], [9.05, 7.99, 3.5]], "O": [[9.34, 4.6, 4.79], [10.35, 11.75, 2.26], [2.06, 9.81, 0.69], [4.75, 4.68, 0.41], [9.12, 10.24, 12.07], [2.2, 11.97, 9.43], [9.19, 10.69, 5.98], [5.15, 7.66, 0.62], [11.36, 1.78, 9.84], [6.17, 0.84, 5.75], [8.49, 1.89, 7.36], [11.76, 12.06, 6.87], [3.37, 7.75, 2.76], [11.28, 8.97, 1.7], [11.68, 3.28, 6.38], [9.08, 1.78, 12.07], [12.1, 5.71, 4.31], [0.04, 0.8, 0.12], [2.38, 1.38, 6.37], [3.68, 2.16, 2.66], [11.87, 10.52, 11.34], [0.8, 1.97, 3.23], [10.67, 7.92, 6.29], [0.38, 7.54, 10.99], [0.41, 5.6, 7.86], [1.38, 8.1, 4.85], [6.35, 3.72, 6.82], [3.2, 4.45, 6.15], [6.24, 9.43, 4.76], [9.52, 8.63, 9.54], [7.42, 11.68, 2.28], [6.88, 7.48, 7.21], [9.3, 4.82, 8.4], [9.32, 11.71, 9.06], [6.81, 2.25, 2.92], [0.79, 11.25, 3.72], [2.47, 4.94, 2.23], [10.2, 3.5, 1.87], [2.1, 3.4, 9.39], [3.82, 9.5, 10.66], [3.05, 5.97, 10.74], [5.68, 11.57, 11.85], [0.45, 3.92, 11.92], [6.83, 8.03, 10.59], [3.4, 10.77, 5.68]]}}, "density": {"method": "The volume that VASP's r²SCAN+rVV10 gave after the learned potential's quench.", "known_error": "It was 4% from the measured density (root mean square) in 45 oxide glasses and dense films.", "g_per_cm3": 5.89}, "thermal_conductivity": {"method": "Calculated by the harmonic theory of Allen and Feldman, in r²SCAN+rVV10 without spin, by our plane-wave PAW DFT code. That relaxed the cell's atoms again at its volume, to 0.003 eV/Å, and found its force constants by perturbation theory, at 500 eV and Γ. They were interpolated to 4×4×4 wavevectors, with the long-ranged forces of the Born charges. A mode's diffusivity sums its couplings to the others by the heat flux, and we gave that sum's delta function a Gaussian's standard deviation of 0.74 meV, which is four spacings of the lower half of the modes. The modes have Bose–Einstein statistics, and the structure is frozen at every temperature. Anharmonicity, the long free paths of sound waves, any electrons' heat and a film's interfaces are left out.", "known_error": "It usually reads low, and it failed its check on films. For about 55 bulk oxide glasses at room temperature, it gave a median 0.8 of the measured value, and 0.65 to 1.1 for eight in ten. About a quarter of those were measured as diffusivities, which we multiplied by our own heat capacities. For 19 oxide and nitride films the median was 0.8 too, but that range was 0.5 to 1.6, and it predicted the changes between one laboratory's films no better than assuming none. In–Zn and In–Ga–Zn oxides read 0.45 to 0.75, and no oxide of Hf or Zr could be checked. Other temperatures are nearly unchecked, and the cold values can be much lower still, as Si₃N₄'s was at 100 K.", "cautions": ["Some of these results are doubtful; see the notes after them."], "at_300_k_w_per_m_k": 0.656, "along_x_y_and_z_at_300_k_w_per_m_k": [0.649, 0.637, 0.684], "by_temperature_w_per_m_k": {"100 K": 0.424, "150 K": 0.529, "200 K": 0.592, "250 K": 0.631, "300 K": 0.656, "400 K": 0.685, "500 K": 0.7, "600 K": 0.708}, "notes_on_the_results": {"cautions": ["In this cell, the Bragg reflections are near or over our limit for a glass, so there may be some crystalline order."]}}, "dielectric_response": {"method": "Perturbation theory in r²SCAN+rVV10 by our DFT code, on a shifted 2×2×2 mesh, with the ions' part from the harmonic modes at Γ. One soft mode can dominate that part in a cell.", "known_error": "These weren't themselves checked against measurements. In 356 oxide cells both constants were a median 2% above those of a method in VASP, whose static constant erred by about 25% against measured oxides. That one was 1.6 to 1.8 times too high for five of nine films with much La or Zr, and only 0.4 to 0.6 of the four highest measured constants, those of Nb₂O₅, SrTa₂O₆, LaLuO₃ and a bismuth borate.", "electronic_dielectric_constant": 4.82, "static_dielectric_constant": 26.8, "mean_born_charges_e": {"La": 3.92, "N": -3.44, "O": -2.74}}, "notes_on_the_results": {"remarks": ["2 of the 6 melts showed Bragg peaks at first, and ended amorphous only when cooled again, faster.", "1 of the 6 melts ended with crystallites or stacked layers, and is left out."]}, "run_times": ["r²SCAN+rVV10 relaxation, perturbation theory with a field and Allen–Feldman sums in our DFT code (99 atoms): 792 s on 16 vCPUs (AMD EPYC)."]}